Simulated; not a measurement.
{"formula": "LaScAu4In2", "space_group": "R-3m", "property": "optical response and colour of a metal", "method": {"name": "r²SCAN", "program": "dft", "known_error": "In our tests on 21 metals, its reflectance near 633 nm missed the measured one by 4 percentage points in the median, but by 19 to 28 in copper, TiN and AuAl₂, and in an earlier test by 38 in VN."}, "notes": ["The spectrum is that of independent particles, without local fields or spin–orbit coupling. The free electrons' damping isn't calculated, but taken as 0.1 eV. The transitions between bands are smeared by 0.1 eV, and their lifetimes, which would smooth peaks and dips, are left out.", "A reflectance is a flat surface's at normal incidence, and the colour is that of its mirror reflection in daylight. They and ε are means over polarisations. The film is free-standing and has that mean ε, and the sunlight is AM1.5G. The sphere is far smaller than the wavelength, and a value for a range is a mean over photon energy.", "r²SCAN puts the filled d bands of Au too high, so any transitions from them begin too low, in a true metal by some tenths of an eV. r²SCAN misplaces the f levels of La, so the transitions from or to them are unreliable.", "The lowest plasmon is taken as the first energy at which ε₁ rises through zero with an ε₂ under 2, or under 5 if that zero is sharp. The strongest peak of energy loss can lie far higher. Over 8 eV ε₁ often grazes zero, so the plasmon can be many eV wide, and another zero could have counted. Its energy hasn't been tested against measurement."], "structure": {"cell": {"a": 4.81, "c": 25.669}, "sites": [["La", "3a", 0, 0, 0], ["Sc", "3b", 0, 0, 0.5], ["Au", "6c", 0, 0, 0.1343], ["Au", "6c", 0, 0, 0.3912], ["In", "6c", 0, 0, 0.2463]], "relaxed_in": "r²SCAN", "starting_structure": "a calculated one from the Alexandria database"}, "values": {"unscreened_plasma_energy_of_free_electrons_eV": 4.57, "least_unscreened_plasma_energy_over_polarisations_eV": 4.39, "polarisation_of_plasmon_and_onset": "none, as they are those of the mean ε", "lowest_plasmon_eV": 11.46, "interband_onset_eV": null, "reflectance_percent": {"450 nm": 48, "550 nm": 60, "633 nm": 68, "650 nm": 69}, "permittivity_at_633_nm": {"ε1": -11, "ε2": 13}, "interband_ε2": {"0.5 eV": 87, "0.75 eV": 55, "1 eV": 47, "1.25 eV": 35, "1.5 eV": 24, "2 eV": 12, "3 eV": 9.6, "5 eV": 8.0}, "plasmonic_quality_−ε1/ε2_at_633_nm": 0.84, "colour_CIELAB": {"L*": 82, "a*": 2, "b*": 11, "C*": 11}, "sunlight_absorbed_by_an_opaque_piece_percent": 33, "daylight_through_a_10_nm_film_percent": 34, "width_of_hyperbolic_range_eV": 0.0, "absorption_of_a_small_sphere_in_water_um2_per_um3": {"400 to 700 nm": 23, "700 to 1350 nm": 3.8}, "mean_interband_ε2_from_800_to_2500_nm": 46}, "ground_state": {"method": "r²SCAN", "program": "dft", "energy_above_hull_meV_per_atom": 36, "magnetic_order": "none"}, "notes_on_the_results": {"notes": ["The free electrons' plasma energy is 4.57 eV (4.7 across c and 4.4 along c). The mean ε₁ first rises through zero at 4.17 eV, but with an ε₂ of 7.2 that is too damped to count as a plasmon. The lowest zero that is sharp, or has little loss, is the plasmon at 11.46 eV.", "The mean ε₂ of the transitions between bands is already over 1 at 0.3 eV, the lowest energy that is looked at, so no onset is given. A clear window, in which it stays under 1 just above the plasmon, is looked for only where the plasmon lies under 5 eV.", "At 633 nm, depending on the polarisation, it reflects 66% across c and 70% along c, a contrast of 4 points.", "The absorption of a small sphere of it in water has no strong, clear peak between 0.5 and 5 eV, but rises to 60 μm² per μm³ by 5 eV. The sphere's plasmon needs ε₁ near −3.5 and a small ε₂.", "From 4.06 eV to 4.27 eV, ε₁ is negative for one polarisation and positive for another, and that is the widest of several such stretches. But to count as hyperbolic it has to be larger in size than ε₂ in both, and no such range is 0.05 eV wide. Within that stretch it comes nearest at 4.16 eV, where ε is 0.27 + 7.8i across c and −0.59 + 5.9i along c."]}, "run_times": {"this_property": ["r²SCAN single point with independent-particle optics (8 atoms, 392 k-points, 129 bands, k·p interpolation between the k-points): 1.7 min on 4 vCPUs (AMD EPYC)."]}}